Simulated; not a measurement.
{"formula": "La2Ni2Cu3", "space_group": "C2/m", "property": "electric field gradients and quadrupole couplings", "method": {"name": "r²SCAN", "program": "our DFT code", "known_error": "In our tests on 74 crystals, 83 quadrupole couplings of various elements lay typically 10% from the measured ones, and within 25% four times in five, though small ones can be far off."}, "notes": ["The gradients are for atoms at rest. Vzz is the tensor's principal value of largest size. A coupling is the size of eQVzz/h, for the isotope's tabulated quadrupole moment Q (Stone, IAEA, INDC(NDS)-0833, 2021). A site's number counts its element's sites in the structure's order.", "The gradient at Ni is less sure than the known error says. In our repeats of gradients over 0.3 × 10²¹ V/m² that passed our other checks, our DFT code's and VASP's sizes differed by over a quarter at 17 of 48 sites of Ni and 12 of 44 of Ir, against 4% of all others."], "caution": "Some of these results are doubtful; see the notes after them.", "values": {"sites": {"La": {"Vzz_1e21_V_per_m2": -6.19, "asymmetry": 0.34, "isotope": "139La", "quadrupole_coupling_size_MHz": 30.8, "highest_NQR_line_MHz": 6.53}, "Ni": {"Vzz_1e21_V_per_m2": 4.92, "asymmetry": 0.29, "isotope": "61Ni", "quadrupole_coupling_size_MHz": 19.3, "highest_NQR_line_MHz": 9.77}, "Cu1": {"Vzz_1e21_V_per_m2": 4.71, "asymmetry": 0.52, "Vzz_axis": "at 76° to its shortest bond (to Ni)", "isotope": "63Cu", "quadrupole_coupling_size_MHz": 25.1, "highest_NQR_line_MHz": 13.1}, "Cu2": {"Vzz_1e21_V_per_m2": 6.95, "asymmetry": 0.53, "Vzz_axis": "at 79° to its shortest bond (to Cu)", "isotope": "63Cu", "quadrupole_coupling_size_MHz": 37.0, "highest_NQR_line_MHz": 19.3}}}, "structure": {"cell": {"a": 10.169, "b": 4.108, "c": 6.552, "beta": 103.14}, "sites": [["La", "4i", 0.3323, 0, 0.2958], ["Ni", "4i", 0.0604, 0, 0.3686], ["Cu", "2a", 0, 0, 0], ["Cu", "4i", 0.4067, 0, 0.8214]], "relaxed_in": "r²SCAN", "starting_structure": "a calculated one from the Alexandria database"}, "ground_state": {"method": "r²SCAN", "program": "our DFT code", "energy_above_hull_meV_per_atom": 28, "magnetic_order": "none"}, "notes_on_the_results": {"notes": ["By Löwdin's projections, Cu1's d orbitals hold 9.76 electrons, and dxy + dx²−y² − (dxz + dyz)/2 − dz² is −0.04, with z along the axis of Vzz; Cu2's d orbitals hold 9.74 electrons, and dxy + dx²−y² − (dxz + dyz)/2 − dz² is 0.00, with z along the axis of Vzz. These counts move charge from anions to cations, so they compare only between sites with like neighbours, and to about 0.03 electron. A positive imbalance makes Vzz more positive, but uneven p orbitals, which aren't counted, often outweigh it.", "At La and Ni, a coarser mesh of k-points may change the gradient by up to a quarter, or by 0.04 × 10²¹ V/m² where it is small."]}, "run_times": {"this_property": ["Our DFT code, r²SCAN single point with electric field gradients, 2 runs (7 atoms): 18 s (1,536 k-points) and 57 s (3,200 k-points) on 16 vCPUs (AMD EPYC).", "Our DFT code, r²SCAN single point (7 atoms, 768 k-points): 19 s on 16 vCPUs (AMD EPYC).", "Together these used 25 vCPU-minutes."]}}